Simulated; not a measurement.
{"formula": "Sr2RhGa6", "space_group": "P-3m1", "property": "Bader charges", "method": {"name": "r²SCAN, with Bader's analysis of the density", "program": "our DFT code", "known_error": "In our tests on over 100 crystals, our DFT code's and VASP's mean charges of an element differed by 0.01 e in the median, and by about 0.3 e at most, in perchlorates, where our DFT code's match a calculation with all the electrons."}, "notes": ["A Bader charge is not an oxidation state: in a salt it's usually smaller, and in an alloy it also counts how the atoms share the space.", "Our own script averages the atoms' charges, and gives any maximum of the density on a bond between two like atoms of a non-metal or metalloid to those atoms.", "Electrons between the atoms, as in an electride, count as an atom's unless the density has a maximum there."], "structure": {"cell": {"a": 5.993, "c": 5.879}, "sites": [["Sr", "2d", "1/3", "2/3", 0.1549], ["Rh", "1a", 0, 0, 0], ["Ga", "6i", 0.1668, 0.8332, 0.6719]], "relaxed_in": "r²SCAN", "starting_structure": "a calculated one from the Alexandria database"}, "values": {"mean_charges_e": {"Sr": 1.31, "Rh": -0.99, "Ga": -0.27}, "mean_basin_volumes_Å3": {"Sr": 18.3, "Rh": 23.1, "Ga": 20.5}}, "ground_state": {"method": "r²SCAN", "program": "our DFT code", "energy_above_hull_meV_per_atom": 111, "magnetic_order": "none"}, "run_times": {"this_property": ["Our DFT code, r²SCAN single point with Bader charges (9 atoms, 675 k-points): 35 s on 4 vCPUs (AMD EPYC)."]}}